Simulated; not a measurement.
{"fragment": "HCOO", "formula": "CHO2", "face": "Ni(111)", "about": "Part of a network of reactions for the thermal atomic layer deposition of Ni on itself. The slab was cut from the crystal at rev-vdW-DF2's lattice (a = 3.497 Å), and is 6.1 Å thick, with its lowest 50% of atoms held. It's a magnet in rev-vdW-DF2, with up to 0.7 μB on an atom, and the learned potentials that proposed its structures take no spin. In rev-vdW-DF2's tests of this slab with Cl, CO and an adatom, a finer k-mesh than the energies' moved an energy of adsorption by up to 0.01 eV (0.8%), a wider cell (where the site was the same) by 0.007 eV (0.4%), and more held layers by 0.01 eV (0.6%), where the percentages are of those energies' mean size. r²SCAN+rVV10 makes the clean slab a stronger magnet than rev-vdW-DF2 does (0.81 μB an atom against 0.65), and can stand apart on it: counted from CH₄ and H₂, it puts a C atom 0.48 eV higher, against at most 0.13 on the pure metals without spin.", "method": "Plane-wave PAW DFT. rev-vdW-DF2 made the structures and vibrations, from starts that learned potentials proposed, and r²SCAN+rVV10, optB88-vdW and RPBE are single points on those structures. optB88-vdW is close kin to rev-vdW-DF2, so their agreement shows little, and RPBE has no dispersion, so it binds large fragments too weakly. A star marks what is adsorbed. Each fragment is alone in its cell on a clean face, where a film that grows is crowded and rough. Energies are electronic, with no zero-point energy unless they say so. The slab is Ni64, with its lowest 32 atoms held, in a cell of 0.85 nm² by 22.5 Å, with a dipole correction. Its k-mesh is 2×2 shifted for structures and 3×3 shifted for energies, which are extrapolated from a Gaussian smearing of 0.2 eV. Each energy had a search for lower electronic states. rev-vdW-DF2's also tested for a magnet, and the other methods have spin only where it found one. Free molecules and solids were relaxed in rev-vdW-DF2 too, in cells and meshes of their own, and each method has one cutoff for them and the slab. Atoms count as bonded within 1.22 times the sum of their covalent radii plus 0.1 Å, and hollows of different stacking aren't told apart. Wavenumbers are with the slab held still, so by the reduced mass the stretch of a bond to one of its atoms is too low, by up to about half where that atom is much the lighter.", "search": "The learned potential PET-MAD relaxed 112 starts, which were made by docking it at random sites. It then tried 64 changes to the lowest. Another learned potential relaxed 144 more starts. DFT relaxed 2 of the proposed structures.", "known_errors": ["Against 9 binding energies of H, O and small molecules on Ru, Rh and Ir, derived from measurements, the mean absolute error was 0.33 eV (29% of the mean size) in rev-vdW-DF2, 0.49 (43%) in r²SCAN+rVV10, 0.33 (29%) in optB88-vdW and 0.29 (25%) in RPBE. In rev-vdW-DF2, all of them were too strong. RPBE's error is mostly that of NH₃ and two alkanes, which it binds too weakly or not at all. In rev-vdW-DF2, 7 differences between them of over 0.2 eV (0.61 on average) were 25% off, and 100% had the right sign. So rev-vdW-DF2 missed our pass mark (0.2 eV and 25%, with differences under 50% off and 85% right in sign). Trends between faces are barely tested. No measured case had a halogen, a precursor or a large ligand, or was on Mo or a compound.", "A random 75 early fragments were searched again, about three times as hard and from another seed. In rev-vdW-DF2 that found a state over 0.1 eV lower (3% of a mean formation energy) in 6 of them, by at most 0.8 eV. The larger ones among them had had about 50 to 65 starts on PET-MAD, where later ones have 112."], "formation_energy_eV": {"reaction": "2 H2O(g) + CH4(g) → HCOO* + 3.5 H2(g)", "rev-vdW-DF2": 1.13, "r²SCAN+rVV10": 1.02, "optB88-vdW": 0.95, "RPBE": 1.95, "range": "1.00 eV, 79% of their mean size (0.18 eV without RPBE)", "signs": "agree"}, "in_rev-vdW-DF2": {"bonded": "O to 1 Ni (×2)", "bonds_to_the_slab_Å": {"O1–Ni(s)": [1.94], "O4–Ni(s)": [1.94]}, "own_bonds_Å": {"O1–C2": 1.27, "C2–H3": 1.11, "C2–O4": 1.27}, "bader_charge_e": -0.59, "bader_charges_e": {"O1": -1.12, "C2": 1.57, "H3": 0.08, "O4": -1.12}, "work_function_eV": {"clean": 5.33, "with_it": 5.04}, "d_band_centre_of_the_bonded_atoms_when_clean_eV": -1.46, "moment_of_the_cell_μB": {"clean": 41.45, "with_it": 41.65}, "largest_move_of_a_slab_atom_Å": 0.13, "wavenumbers_cm-1": "76 102 117 318 320 334 748 963 1301 1317 1492 2951", "structure_Å": "O1 0.00 0.00 2.06; C2 0.57 -0.98 2.62; H3 0.56 -0.98 3.73; O4 1.13 -1.97 2.06; Ni(s) -0.06 0.11 0.12; Ni(s) 1.20 -2.07 0.12"}, "run_times": ["a search for a fragment's poses with the learned potential PET-MAD (68 atoms): 560 s on 16 vCPUs (Intel Xeon).", "relaxations with a learned potential, and not DFT (68 atoms): 19 s on one shared H100.", "rev-vdW-DF2 relaxation of a slab, 3 runs (64 to 68 atoms): 78 to 226 s each on 16 vCPUs (AMD EPYC).", "rev-vdW-DF2 single point on a slab, with a search for lower electronic states, 3 runs (64 to 68 atoms): 145 to 282 s each on 16 vCPUs (AMD EPYC, Intel Xeon).", "r²SCAN+rVV10 single point on a slab, with a search for lower electronic states, 2 runs (64 to 68 atoms): 550 to 923 s each on 16 vCPUs (Intel Xeon).", "optB88-vdW single point on a slab, with a search for lower electronic states, 2 runs (64 to 68 atoms): 158 to 211 s each on 16 vCPUs (AMD EPYC).", "RPBE single point on a slab, with a search for lower electronic states, 2 runs (64 to 68 atoms): 157 to 316 s each on 16 vCPUs (AMD EPYC, Intel Xeon).", "rev-vdW-DF2 force constants of an adsorbate by finite differences in the DFT code (68 atoms): 498 s on 16 vCPUs (AMD EPYC)."]}